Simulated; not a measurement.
{"series": "Knocking Hf, kicked with any ligands of its own, off aminated monoclinic HfO₂(001), with 3.8 bridging NH₂ and 3.8 bridging OH per nm², along the normal, after a modification (added HCl)", "what_changes": "the coverage, and with it the site", "about": "These values are gathered from the members' own records, and the series may have further members that aren't given here. A pair of members is compared in the methods that have both. The methods disagree on it if two put it in opposite orders, each by more than any stated margin, and it's otherwise too close to tell if one is within that margin. Signs are counted likewise. A percentage is null where the mean size is within the margin. Agreement between methods doesn't show that they're right.", "quantities": [{"quantity": "the least kick that takes it off, in eV", "methods_and_checks": ["Molecular dynamics in r²SCAN in VASP, on few k-points, with each threshold found to within 3%. Where surfaces are compared, each has one site, chosen for its few bonds to the host, and beside a foreign atom if any is. It needn't be the easiest site. A group's atoms all get the same velocity, and the threshold for a recoil of just one of them could be quite different. A sample was searched again in other functionals. Three thresholds in r²SCAN were checked against electron-beam damage. A threshold's largest part is the energy to free an atom, which was checked by 24 elements' cohesive energies, without zero-point or spin–orbit terms. In r²SCAN those are a mean of 0.36 eV (6%) off, and the differences between elements 0.51 eV (25%), of which 94% have the right sign. The three thresholds meet the marks that were set beforehand, and those differences miss theirs, of 20%. Neither check has a surface of this sort, so it's unchecked."], "members": [{"member": "none: Hf from atom 100, with 6 bonds to N and O", "note": "HfO(NH₂)(OH) leaves. Its own record lists doubts.", "r²SCAN": 12.0}, {"member": "4 in the cell, or 3.8 per nm²: Hf(NH₃) from atom 55, with 6 bonds to Cl and O", "note": "HfClO(NH₃)(OH) leaves. Its own record lists doubts."}, {"member": "8 in the cell, or 7.6 per nm²: HfCl(NH₃) from atom 70, with 5 bonds to O", "note": "The search was stopped unfinished, for want of computing time. A kick of 15.28 eV took the Hf off, as HfClO(NH₃)(OH). The threshold may be much lower. Its own record lists doubts."}]}, {"quantity": "the frozen removal energy, in eV", "methods_and_checks": ["In VASP, on few k-points. The energy to take the kicked atoms far away with every atom frozen, theirs and the slab's, as single points on the r²SCAN structure. The slab and the free atoms are each neutral, and each the lowest that a few starting spins led to. The other methods start from r²SCAN's electronic states, and only rVV10 has long-range dispersion. Nothing relaxes, so it's more than a desorption energy. It can't be measured."], "members": [{"member": "none: Hf from atom 100, with 6 bonds to N and O", "note": "Its own record lists doubts.", "r²SCAN": 23.49, "r²SCAN+rVV10": 23.82, "PBEsol": 23.75, "RPBE": 21.19, "HSE06": 23.66}, {"member": "4 in the cell, or 3.8 per nm²: Hf(NH₃) from atom 55, with 6 bonds to Cl and O", "note": "Its own record lists doubts.", "r²SCAN": 24.18, "r²SCAN+rVV10": 24.69, "PBEsol": 23.95, "RPBE": 21.29, "HSE06": 24.39}, {"member": "8 in the cell, or 7.6 per nm²: HfCl(NH₃) from atom 70, with 5 bonds to O", "note": "Its own record lists doubts.", "r²SCAN": 21.7, "r²SCAN+rVV10": 22.4, "PBEsol": 21.53, "RPBE": 18.56, "HSE06": 21.66}], "agreement": {"margin": 0.1, "all methods": {"on_each_member's_sign": {"agree": 3, "disagree": 0}, "on_each_pair's_order": {"agree": 2, "disagree": 0, "too_close_to_tell": 1}}, "r²SCAN+rVV10 against r²SCAN": {"on_each_member's_sign": {"agree": 3, "disagree": 0}, "on_each_pair's_order": {"agree": 3, "disagree": 0}, "mean_difference": 0.513, "mean_absolute_difference_as_percent_of_the_mean_size": 2.2, "mean_absolute_difference_in_changes_between_members_as_percent_of_their_mean_size": 14.9}, "PBEsol against r²SCAN": {"on_each_member's_sign": {"agree": 3, "disagree": 0}, "on_each_pair's_order": {"agree": 3, "disagree": 0}, "mean_difference": -0.0467, "mean_absolute_difference_as_percent_of_the_mean_size": 1.0, "mean_absolute_difference_in_changes_between_members_as_percent_of_their_mean_size": 19.8}, "RPBE against r²SCAN": {"on_each_member's_sign": {"agree": 3, "disagree": 0}, "on_each_pair's_order": {"agree": 2, "disagree": 0, "too_close_to_tell": 1}, "mean_difference": -2.78, "mean_absolute_difference_as_percent_of_the_mean_size": 12.0, "mean_absolute_difference_in_changes_between_members_as_percent_of_their_mean_size": 33.9}, "HSE06 against r²SCAN": {"on_each_member's_sign": {"agree": 3, "disagree": 0}, "on_each_pair's_order": {"agree": 3, "disagree": 0}, "mean_difference": 0.113, "mean_absolute_difference_as_percent_of_the_mean_size": 0.6, "mean_absolute_difference_in_changes_between_members_as_percent_of_their_mean_size": 10.1}}}]}